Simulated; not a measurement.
{"formula": "MnF2", "space_group": "P4_2/mnm", "property": "relaxed structure and ground state", "method": {"name": "SCAN", "program": "VASP 6.6.1", "in_general": "The crystal is relaxed with density functional theory in VASP, a plane-wave PAW code, using SCAN, a meta-GGA functional, with spin. DFT starts from a learned potential's guess (PET-MAD or PET-OMat) where that lies near the starting structure, and from the starting structure too where the guess goes far. A few collinear magnetic orders are tried wherever a moment survives, and the relaxation keeps the starting symmetry unless such an order lowers it. All this is at 0 K, for perfectly ordered crystals, without zero-point energy, spin–orbit coupling, a Hubbard U or long-range dispersion forces. VASP gives the energies, forces and stresses, and our own optimiser moves the atoms and the cell, with the stress corrected for the finite cutoff.", "as_run": ["These runs have the setting PREC = Accurate, and the elements' have PREC = Normal."]}, "values": {"volume_Å3_per_atom": 12.88, "density_g_per_cm3": 3.99, "formation_energy_eV_per_atom": -2.85, "band_gap_eV": 2.87, "least_direct_gap_eV": 2.92, "magnetic_order": "antiferromagnetic", "net_spin_moment_μB_per_formula_unit": 0.0, "largest_atomic_spin_moment_μB": 4.21}, "structure": {"cell": {"a": 4.848, "c": 3.289}, "sites": [["Mn", "2a", 0, 0, 0], ["F", "4f", 0.304, 0.304, 0]], "relaxed_in": "SCAN", "starting_structure": "a measured one from the Crystallography Open Database", "before_relaxation": {"space_group": "P4_2/mnm", "cell": {"a": 4.874, "c": 3.311}, "sites": [["Mn", "2a", 0, 0, 0], ["F", "4f", 0.3053, 0.3053, 0]]}}, "measured": ["Measured at an unlisted temperature: a = 4.874 Å and c = 3.311 Å (Baur and Khan, Acta Crystallographica B, 1971; COD 9007535). The relaxed volume is 1.7% smaller. In the measured cell, the relaxed fractional coordinates put every atom within 0.01 Å of its measured place."], "notes_on_the_results": {"notes": ["Relaxed MnF₂: space group P4_2/mnm, 6 atoms in the primitive cell, 12.88 Å³ per atom, 3.99 g/cm³", "Neighbours: Mn has 6 F (2 at 2.08 and 4 at 2.12 Å) [MnF₆ octahedron, angles 79 to 101°]. F has 3 Mn (1 at 2.08 and 2 at 2.12 Å). The shortest Mn–Mn distance is 3.29 Å.", "Formation energy: −2.850 eV per atom, from antiferromagnetic δ-Mn (space group Im-3m, not its usual form) and F₂ molecules.", "Magnetism: antiferromagnetic, with no net moment. Spins are parallel out to 3.29 Å, and opposed in all of the Mn–Mn pairs at 3.80 Å and in none at 4.85 Å. The spins form alternating (100) layers, 2.4 Å apart. The moments within atomic spheres, whose radii are about 0.4 of each atom's shortest bond and so grow with it, are Mn ±4.21 μB.", "This is the lowest state found from nine collinear starts. On the structure relaxed from parallel spins, rougher runs with fewer k-points give the states these energies in meV per Mn, by the share of Mn–Mn pairs that are opposed: this order (none at 3.31 Å, all at 3.80 Å and none at 4.85 Å), −33; half at 3.31 Å, 3/4 at 3.80 Å and none at 4.85 Å, −25; none at 3.31 Å, half at 3.80 Å and half at 4.85 Å, −17.2; none at 3.31 Å, half at 3.80 Å and all at 4.85 Å, −17.0; all at 3.31 Å, half at 3.80 Å and half at 4.85 Å, −16.8; parallel, 0. With each relaxed and with the full k-points, this state lies 34 meV per Mn below parallel spins. The list leaves out further states, from −16.6 up.", "Band gap (SCAN): 2.87 eV, indirect, from a point near k = (0.3, 0.3, 0.5) to Γ. The least direct gap is 2.92 eV, at Γ. Here k is in the reciprocal axes of the conventional cell.", "These runs have the setting PREC = Accurate, and the elements' have PREC = Normal."]}, "run_times": {"this_calculation": ["VASP, SCAN single point, 14 runs (spin-polarised): from 70 s (6 atoms, 54 k-points, light settings) to 11 min (12 atoms, 32 k-points, light settings) on 4 vCPUs, summing to 67 min.", "The learned potential PET-OMat, finite-difference Hessian to precondition DFT's relaxation, 2 runs (6 atoms): 8 to 9 s each on 4 vCPUs.", "VASP, SCAN relaxation, 2 runs (6 atoms, spin-polarised, 3 steps): 4.9 min (54 k-points) and 11 min (250 k-points) on 16 vCPUs (AMD EPYC).", "VASP, SCAN single point with band energies (6 atoms, 250 k-points, bands at 178 k-points, spin-polarised): 6.3 min on 16 vCPUs (Intel Xeon).", "Together these used 10 vCPU-hours."]}}